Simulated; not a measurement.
{"formula": "RbSCl3", "space_group": "P-1", "property": "band gap", "method": {"name": "HSE06, without phonons or spin–orbit coupling, but for the values that name the coupling", "program": "dft", "known_error": "In our tests on 150 semiconductors to which it gave 1 to 4 eV, HSE06 missed the measured gap by 0.3 eV on average, and was up to about 1 eV too narrow in ionic ones."}, "notes": ["HSE06's band edges were sought on its k-mesh, at points where the ground state's bands lie at or near their edges, and where its own levels pointed to a narrower gap. So a place that symmetry doesn't fix is usually taken from those bands, and is only rough.", "Coordinates of k are in the reciprocal axes of the conventional cell."], "caution": "The crystal's structure or ground state is in some doubt; see the notes after the results.", "values": {"band_gap_eV": 3.4, "gap_type": "indirect", "valence_top_at": "zone-boundary point k = (0, 0.5, −0.5)", "conduction_bottom_at": "near k = (0.3, −0.45, 0.16)", "least_direct_gap_eV": 3.49, "least_direct_gap_at": "near k = (0.16, −0.34, 0.46)", "band_gap_with_spin_orbit_eV": 3.4}, "structure": {"cell": {"a": 5.833, "b": 6.393, "c": 8.131, "alpha": 96.39, "beta": 101.77, "gamma": 96.55}, "sites": [["Rb", "2i", 0.2069, 0.263, 0.3446], ["S", "2i", 0.4842, 0.1531, 0.7483], ["Cl", "2i", 0.2322, 0.0909, 0.8961], ["Cl", "2i", 0.243, 0.7856, 0.488], ["Cl", "2i", 0.2852, 0.6149, 0.0805]], "relaxed_in": "r²SCAN+rVV10", "starting_structure": "a calculated one from the Alexandria database"}, "ground_state": {"method": "r²SCAN+rVV10", "program": "dft", "energy_above_hull_meV_per_atom": 110, "band_gap_eV": 2.38, "magnetic_order": "none"}, "notes_on_the_results": {"notes": ["Spin–orbit coupling doesn't change the gap in r²SCAN on this structure, and so is taken not to change HSE06's.", "The remaining notes are on the crystal's structure and ground state.", "The crystal's relaxation moved far from the starting structure.", "The crystal's strongest bonds, judged by their lengths, formed layers before its relaxation, and now form a three-dimensional network."]}, "run_times": {"this_property": ["HSE06 single point with band energies (10 atoms, 40 k-points, bands at 6 k-points): 18 s on 16 vCPUs (Intel Xeon).", "r²SCAN single point (10 atoms, 40 k-points): 12 s on 4 vCPUs (Intel Xeon).", "r²SCAN single point (10 atoms, 144 k-points): 7 s on 16 vCPUs (Intel Xeon).", "r²SCAN single point with band energies, 2 runs (10 atoms, 40 k-points): 8 s (bands at 73 k-points) and 9 s (bands at 145 k-points) on 16 vCPUs (Intel Xeon).", "r²SCAN single point with band energies (10 atoms, 40 k-points, bands at 30 k-points): 17 s on 4 vCPUs (Intel Xeon).", "r²SCAN+SOC single point with band energies (10 atoms, 40 k-points, with a search for the band edges over many further k-points): 18 s on 16 vCPUs (Intel Xeon).", "Together these used 18 vCPU-minutes.", "Of these, the runs added for a study of the band edges with spin–orbit coupling (methods run: r²SCAN, r²SCAN+SOC) used 13 vCPU-minutes.", "A calculation may also rest on runs that weren't added for it."]}}